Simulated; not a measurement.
{"material": "amorphous Hf₀.₈Be₀.₂O₁.₈ on Si", "family": "amorphous insulators on silicon, germanium and other cubic channels", "design": {"channel": "Si", "host": "Hf", "guest": "Be", "share": 0.2, "nitrogen": 0}, "what": "one periodic stack of amorphous Hf₀.₈Be₀.₂O₁.₈ and Si(001), with two interfaces", "formula": "Be8Hf32O88Si88", "method": "A stack is periodic, with two abrupt interfaces on Si(001), and has no native oxide, interlayer, hydrogen or fixed charge. The insulator has just enough extra anions to take the electrons of the faces' cut bonds. The insulator was melted and quenched between the faces by the learned potential PET-MAD, with every mass set to 25 u, under restraints that keep the channel whole, its back bonds free of anions, the anions apart and the film unpolarised. Then r²SCAN relaxed it for up to about eight steps at one k-point, with the channel's inner planes held, and lined up the two sides by the potentials at their atoms. The insulator's edges are medians over 6 cells of the glass alone, which PET-MAD quenched and r²SCAN relaxed. They are from PBE0 with 1/ε∞ of exact exchange, in one snapshot of PET-MAD's zero-point and 300 K vibrations. The channel's edges are HSE06's at r²SCAN's lattice, with the valence edge raised as spin–orbit coupling raises r²SCAN's. The code is our DFT code, but for the channel's lattice and spin–orbit shift and the glass's ε∞, which are VASP's.", "check_against_measurements": {"summary": "This method failed its check, against internal photoemission from one group on 12 channels and photoemission from seven groups on silicon. Between channels, a change in the insulator's conduction edge over the channel's valence edge was 0.68 eV off (root mean square), where 0.5 was allowed and predicting no change gives 0.70. A change of insulator was 0.69 eV off for electrons, against 0.64, and 0.87 for holes, against 0.92. Without silica, both were about twice as far off as predicting no change. Against internal photoemission, the conduction edges of insulators other than silica lay 0.5 eV too low on silicon, on average, and 0.5 eV too high on germanium. Barriers for holes were 0.7 eV too high on average, and Al₂O₃'s and HfO₂'s on silicon 0.9 to 2.3 eV too high. Nine of the alloy channels weren't compared, SiGe among them. The channel's gap, which the barrier for electrons subtracts, is unchecked, as are the density, the permittivity and the bonds.", "properties": {}}, "caveats": ["The potential feels no long-range field, and it sets where the ions near the interface end up, and so the interface's dipole. Melting eight pairs again in r²SCAN moved their mean barriers by up to 0.7 eV, and the standard errors leave that out.", "A stack has a gap if r²SCAN gives it over 0.3 eV at its one k-point. The others are averaged in, and the mean is unsound if they are the majority.", "By our own rule, a cell is partly crystallised if its cations' strongest Bragg peak is over half a perfect crystal's. Glassy ones have 0.15 to 0.4 of it, and some lie between.", "The hybrid's gaps of these glasses can miss those of real films by about 2 eV either way. Silica's is 9.9 eV against a measured 8.9 (Afanas'ev and Stesmans, 2000)."], "against_photoemission": "This very pair wasn't compared. In the check's HfO₂ on Si, the insulator's conduction edge over the channel's valence edge is 0.65 eV below the median of 3 series of measurements (whose values span 0.1 eV), and the barrier for holes is 1.12 eV above the median of 6 series of measurements (whose values span 0.6 eV). In the check's Hf₀.₉Si₀.₁O₂ on Si, the insulator's conduction edge over the channel's valence edge is 0.25 eV below one group's measured value, and the barrier for holes is 0.63 eV above one group's measured value. This design may miss by another amount.", "this_stack": {"electron_barrier_ev": 1.773, "hole_barrier_ev": 3.372, "r2scan_gap_at_one_k_point_ev": 1.262}, "mean_of_all_stacks": {"electron_barrier_ev": 1.493, "hole_barrier_ev": 3.652, "percent_with_a_gap": 100.0}, "partly_crystallised": false, "strongest_bragg_peak_of_the_cations": 0.229, "mean_atom_of_the_channel_faces": {"bonds_to_insulator_anions": 2.062, "bonds_to_insulator_cations": 0.0, "bonds_along_the_face": 0.0, "share_with_under_four_bonds": 0.0}, "largest_force_left_ev_angstrom": 0.096, "quench_ps": 13.8, "structure_from_learned_potential": {"lattice_angstrom": [[10.88, 0.0, 0.0], [0.0, 10.88, 0.0], [0.0, 0.0, 28.783]], "sites_fractional": [["Si", 0.0007, 0.0312, 0.4799], ["Si", 0.222, 0.2251, 0.476], ["Si", 0.0265, 0.5058, 0.4742], ["Si", 0.2226, 0.7229, 0.4744], ["Si", 0.5121, 0.023, 0.4782], ["Si", 0.7254, 0.2312, 0.4702], ["Si", 0.5272, 0.5121, 0.4727], ["Si", 0.7389, 0.7409, 0.4683], ["Si", 0.1271, 0.3682, 0.4248], ["Si", 0.3666, 0.1194, 0.4285], ["Si", 0.1113, 0.8744, 0.4322], ["Si", 0.3713, 0.6189, 0.4287], ["Si", 0.6241, 0.3735, 0.4233], ["Si", 0.8733, 0.1282, 0.4252], ["Si", 0.6183, 0.8807, 0.427], ["Si", 0.8807, 0.619, 0.4275], ["Si", 0.9981, 0.2507, 0.3776], ["Si", 0.2436, 0.9935, 0.381], ["Si", 0.9982, 0.7503, 0.3797], ["Si", 0.2509, 0.4965, 0.3786], ["Si", 0.4923, 0.2459, 0.3792], ["Si", 0.7487, 0.9992, 0.3787], ["Si", 0.4965, 0.7485, 0.38], ["Si", 0.7522, 0.4999, 0.3783], ["Si", 0.125, 0.125, 0.3307], ["Si", 0.375, 0.375, 0.3307], ["Si", 0.125, 0.625, 0.3307], ["Si", 0.375, 0.875, 0.3307], ["Si", 0.625, 0.125, 0.3307], ["Si", 0.875, 0.375, 0.3307], ["Si", 0.625, 0.625, 0.3307], ["Si", 0.875, 0.875, 0.3307], ["Si", 0.0, 0.0, 0.2835], ["Si", 0.25, 0.25, 0.2835], ["Si", 0.0, 0.5, 0.2835], ["Si", 0.25, 0.75, 0.2835], ["Si", 0.5, 0.0, 0.2835], ["Si", 0.75, 0.25, 0.2835], ["Si", 0.5, 0.5, 0.2835], ["Si", 0.75, 0.75, 0.2835], ["Si", 0.125, 0.375, 0.2362], ["Si", 0.375, 0.125, 0.2362], ["Si", 0.125, 0.875, 0.2362], ["Si", 0.375, 0.625, 0.2362], ["Si", 0.625, 0.375, 0.2362], ["Si", 0.875, 0.125, 0.2362], ["Si", 0.625, 0.875, 0.2362], ["Si", 0.875, 0.625, 0.2362], ["Si", 0.0, 0.25, 0.189], ["Si", 0.25, 0.0, 0.189], ["Si", 0.0, 0.75, 0.189], ["Si", 0.25, 0.5, 0.189], ["Si", 0.5, 0.25, 0.189], ["Si", 0.75, 0.0, 0.189], ["Si", 0.5, 0.75, 0.189], ["Si", 0.75, 0.5, 0.189], ["Si", 0.125, 0.125, 0.1417], ["Si", 0.375, 0.375, 0.1417], ["Si", 0.125, 0.625, 0.1417], ["Si", 0.375, 0.875, 0.1417], ["Si", 0.625, 0.125, 0.1417], ["Si", 0.875, 0.375, 0.1417], ["Si", 0.625, 0.625, 0.1417], ["Si", 0.875, 0.875, 0.1417], ["Si", 0.9976, 0.0041, 0.0932], ["Si", 0.251, 0.248, 0.0914], ["Si", 0.0023, 0.4951, 0.094], ["Si", 0.2545, 0.7466, 0.0978], ["Si", 0.5006, 0.0015, 0.0914], ["Si", 0.7564, 0.2416, 0.094], ["Si", 0.5022, 0.4996, 0.0934], ["Si", 0.7481, 0.7509, 0.0926], ["Si", 0.1194, 0.3653, 0.0431], ["Si", 0.3796, 0.1307, 0.0408], ["Si", 0.1326, 0.873, 0.053], ["Si", 0.3746, 0.6284, 0.0479], ["Si", 0.6309, 0.3691, 0.0493], ["Si", 0.8676, 0.1139, 0.0409], ["Si", 0.6276, 0.8766, 0.0422], ["Si", 0.8757, 0.6214, 0.0478], ["Si", 0.9739, 0.2573, 0.9911], ["Si", 0.2656, 0.9743, 0.002], ["Si", 0.0232, 0.7351, 0.0069], ["Si", 0.2248, 0.5242, 0.0049], ["Si", 0.5313, 0.2448, 0.9939], ["Si", 0.712, 0.0123, 0.9819], ["Si", 0.477, 0.7684, 0.9973], ["Si", 0.7742, 0.4694, 0.0027], ["O", 0.7416, 0.1674, 0.6864], ["O", 0.9495, 0.8126, 0.7618], ["O", 0.0154, 0.1908, 0.9402], ["Hf", 0.9682, 0.9413, 0.8112], ["O", 0.205, 0.3989, 0.5968], ["O", 0.6608, 0.2239, 0.8154], ["O", 0.5946, 0.0166, 0.7713], ["O", 0.1178, 0.1213, 0.4921], ["O", 0.3754, 0.5017, 0.741], ["O", 0.0628, 0.4644, 0.771], ["O", 0.3935, 0.7421, 0.7855], ["O", 0.4451, 0.253, 0.5799], ["Hf", 0.4707, 0.07, 0.5974], ["O", 0.4652, 0.5743, 0.6639], ["O", 0.6969, 0.5281, 0.9607], ["O", 0.9232, 0.0215, 0.5292], ["O", 0.8703, 0.996, 0.6216], ["O", 0.982, 0.7955, 0.9567], ["Hf", 0.8945, 0.8226, 0.5921], ["O", 0.493, 0.3146, 0.9461], ["O", 0.6483, 0.1317, 0.5834], ["Hf", 0.6172, 0.0206, 0.6994], ["O", 0.3202, 0.8563, 0.8749], ["O", 0.1799, 0.4597, 0.693], ["O", 0.2363, 0.1862, 0.6138], ["O", 0.5671, 0.9358, 0.6369], ["O", 0.9403, 0.8577, 0.8767], ["Hf", 0.7991, 0.7695, 0.7205], ["Hf", 0.288, 0.7864, 0.5902], ["Hf", 0.0528, 0.6581, 0.7757], ["O", 0.5783, 0.3401, 0.6501], ["O", 0.1966, 0.7065, 0.7342], ["O", 0.5754, 0.9066, 0.8555], ["O", 0.8004, 0.4146, 0.7888], ["Hf", 0.1723, 0.0986, 0.7457], ["Hf", 0.9088, 0.4133, 0.7358], ["O", 0.4257, 0.501, 0.8819], ["Be", 0.7289, 0.2984, 0.6607], ["O", 0.7979, 0.9518, 0.7093], ["O", 0.9992, 0.1833, 0.6156], ["Be", 0.6836, 0.0849, 0.8073], ["O", 0.1592, 0.2345, 0.7991], ["O", 0.8748, 0.3696, 0.9815], ["Hf", 0.7407, 0.5803, 0.818], ["O", 0.303, 0.9686, 0.5991], ["Hf", 0.0141, 0.9871, 0.9275], ["O", 0.7657, 0.7726, 0.5234], ["O", 0.1462, 0.6927, 0.8896], ["Hf", 0.0761, 0.5229, 0.5798], ["O", 0.686, 0.6375, 0.6855], ["Hf", 0.1287, 0.309, 0.6525], ["O", 0.5982, 0.539, 0.7712], ["O", 0.5354, 0.4723, 0.5281], ["Hf", 0.5912, 0.5764, 0.9084], ["Hf", 0.614, 0.3313, 0.577], ["O", 0.1247, 0.6146, 0.4934], ["Hf", 0.0593, 0.2449, 0.8659], ["O", 0.2329, 0.3229, 0.8857], ["Hf", 0.8264, 0.5714, 0.6383], ["O", 0.6201, 0.1274, 0.4781], ["O", 0.5084, 0.7129, 0.9459], ["Hf", 0.4464, 0.9417, 0.9063], ["O", 0.9848, 0.2634, 0.7041], ["O", 0.4193, 0.1127, 0.8899], ["O", 0.9267, 0.6402, 0.5806], ["Be", 0.5117, 0.2511, 0.685], ["O", 0.9974, 0.4413, 0.5235], ["O", 0.8952, 0.7498, 0.6575], ["Hf", 0.5541, 0.8313, 0.7908], ["Hf", 0.2865, 0.6129, 0.6836], ["O", 0.0573, 0.0571, 0.8633], ["Be", 0.7657, 0.323, 0.8333], ["O", 0.0821, 0.8616, 0.589], ["O", 0.69, 0.4544, 0.8652], ["O", 0.5664, 0.6628, 0.843], ["O", 0.0358, 0.4859, 0.9003], ["O", 0.7851, 0.3019, 0.6106], ["Hf", 0.6271, 0.6519, 0.555], ["O", 0.5892, 0.8307, 0.7174], ["O", 0.7613, 0.6981, 0.8926], ["Hf", 0.4327, 0.5561, 0.8093], ["O", 0.6903, 0.5116, 0.593], ["Hf", 0.9138, 0.0872, 0.6879], ["O", 0.8293, 0.9983, 0.9413], ["O", 0.9284, 0.628, 0.8305], ["O", 0.7928, 0.9985, 0.8295], ["O", 0.2846, 0.4907, 0.9557], ["O", 0.9902, 0.0612, 0.7585], ["Hf", 0.8334, 0.1479, 0.5774], ["Be", 0.2607, 0.8168, 0.7703], ["Hf", 0.964, 0.6582, 0.8981], ["O", 0.4744, 0.9957, 0.531], ["O", 0.2419, 0.2454, 0.7115], ["O", 0.2462, 0.5277, 0.8197], ["O", 0.5423, 0.3028, 0.7334], ["Be", 0.2075, 0.7928, 0.8592], ["O", 0.8955, 0.2759, 0.8503], ["Be", 0.294, 0.2862, 0.5747], ["O", 0.6247, 0.6353, 0.4806], ["Hf", 0.5453, 0.7533, 0.6519], ["O", 0.7243, 0.7564, 0.7875], ["O", 0.3576, 0.7788, 0.6588], ["Hf", 0.7446, 0.8862, 0.8872], ["Hf", 0.5769, 0.4788, 0.7058], ["O", 0.1785, 0.9956, 0.9565], ["O", 0.4394, 0.3424, 0.8146], ["O", 0.985, 0.458, 0.6349], ["Hf", 0.1282, 0.0366, 0.6115], ["O", 0.2814, 0.7737, 0.5216], ["O", 0.1978, 0.6386, 0.6168], ["Hf", 0.2166, 0.5161, 0.8925], ["O", 0.4748, 0.7209, 0.5816], ["O", 0.3823, 0.8882, 0.9784], ["Be", 0.551, 0.2844, 0.787], ["O", 0.1389, 0.81, 0.812], ["O", 0.7609, 0.2745, 0.5229], ["Hf", 0.4128, 0.2932, 0.8835], ["O", 0.7679, 0.4238, 0.6879], ["O", 0.2714, 0.9588, 0.7594], ["O", 0.1021, 0.0338, 0.6793], ["O", 0.4789, 0.1231, 0.6712], ["O", 0.625, 0.9355, 0.9398], ["O", 0.2735, 0.2879, 0.5209], ["O", 0.7084, 0.7439, 0.6074], ["Hf", 0.2289, 0.3885, 0.7603], ["O", 0.1174, 0.6254, 0.9909], ["O", 0.6356, 0.1416, 0.9796], ["O", 0.905, 0.6014, 0.7306]]}, "structure_after_r2scan": {"lattice_angstrom": [[10.88, 0.0, 0.0], [0.0, 10.88, 0.0], [0.0, 0.0, 28.783]], "sites_fractional": [["Si", 0.0058, 0.0329, 0.4794], ["Si", 0.225, 0.2277, 0.4753], ["Si", 0.028, 0.5088, 0.4741], ["Si", 0.225, 0.7246, 0.4744], ["Si", 0.5168, 0.0254, 0.4775], ["Si", 0.7284, 0.2339, 0.4694], ["Si", 0.5303, 0.5153, 0.4718], ["Si", 0.7412, 0.7429, 0.4669], ["Si", 0.1279, 0.3702, 0.4252], ["Si", 0.3693, 0.1208, 0.429], ["Si", 0.1137, 0.8752, 0.4324], ["Si", 0.3724, 0.6203, 0.4287], ["Si", 0.6256, 0.3752, 0.4229], ["Si", 0.8766, 0.1298, 0.4254], ["Si", 0.6208, 0.883, 0.4267], ["Si", 0.8829, 0.6205, 0.4273], ["Si", 0.9998, 0.2523, 0.3773], ["Si", 0.2456, 0.9954, 0.3809], ["Si", 0.0003, 0.7518, 0.3793], ["Si", 0.2517, 0.4975, 0.3783], ["Si", 0.4938, 0.2465, 0.379], ["Si", 0.7508, 0.0015, 0.3785], ["Si", 0.4982, 0.7496, 0.3798], ["Si", 0.7537, 0.5014, 0.3779], ["Si", 0.125, 0.125, 0.3307], ["Si", 0.375, 0.375, 0.3307], ["Si", 0.125, 0.625, 0.3307], ["Si", 0.375, 0.875, 0.3307], ["Si", 0.625, 0.125, 0.3307], ["Si", 0.875, 0.375, 0.3307], ["Si", 0.625, 0.625, 0.3307], ["Si", 0.875, 0.875, 0.3307], ["Si", 0.0, 0.0, 0.2835], ["Si", 0.25, 0.25, 0.2835], ["Si", 0.0, 0.5, 0.2835], ["Si", 0.25, 0.75, 0.2835], ["Si", 0.5, 0.0, 0.2835], ["Si", 0.75, 0.25, 0.2835], ["Si", 0.5, 0.5, 0.2835], ["Si", 0.75, 0.75, 0.2835], ["Si", 0.125, 0.375, 0.2362], ["Si", 0.375, 0.125, 0.2362], ["Si", 0.125, 0.875, 0.2362], ["Si", 0.375, 0.625, 0.2362], ["Si", 0.625, 0.375, 0.2362], ["Si", 0.875, 0.125, 0.2362], ["Si", 0.625, 0.875, 0.2362], ["Si", 0.875, 0.625, 0.2362], ["Si", 0.0, 0.25, 0.189], ["Si", 0.25, 0.0, 0.189], ["Si", 0.0, 0.75, 0.189], ["Si", 0.25, 0.5, 0.189], ["Si", 0.5, 0.25, 0.189], ["Si", 0.75, 0.0, 0.189], ["Si", 0.5, 0.75, 0.189], ["Si", 0.75, 0.5, 0.189], ["Si", 0.125, 0.125, 0.1417], ["Si", 0.375, 0.375, 0.1417], ["Si", 0.125, 0.625, 0.1417], ["Si", 0.375, 0.875, 0.1417], ["Si", 0.625, 0.125, 0.1417], ["Si", 0.875, 0.375, 0.1417], ["Si", 0.625, 0.625, 0.1417], ["Si", 0.875, 0.875, 0.1417], ["Si", 0.9963, 0.0051, 0.0933], ["Si", 0.2501, 0.2496, 0.0914], ["Si", 0.0014, 0.496, 0.0937], ["Si", 0.2537, 0.7474, 0.0979], ["Si", 0.5001, 0.0016, 0.0914], ["Si", 0.7544, 0.2434, 0.0939], ["Si", 0.5012, 0.5008, 0.0937], ["Si", 0.7473, 0.7514, 0.0926], ["Si", 0.119, 0.367, 0.0425], ["Si", 0.3788, 0.1318, 0.0409], ["Si", 0.1311, 0.8745, 0.0535], ["Si", 0.3737, 0.6294, 0.0478], ["Si", 0.6283, 0.3714, 0.0491], ["Si", 0.8666, 0.1153, 0.0406], ["Si", 0.6263, 0.8768, 0.0419], ["Si", 0.874, 0.6225, 0.0475], ["Si", 0.9723, 0.2597, 0.9922], ["Si", 0.2646, 0.9756, 0.0028], ["Si", 0.0224, 0.7373, 0.0076], ["Si", 0.2239, 0.5269, 0.0051], ["Si", 0.5298, 0.2452, 0.9941], ["Si", 0.7131, 0.0153, 0.984], ["Si", 0.4751, 0.771, 0.998], ["Si", 0.7726, 0.4702, 0.0024], ["O", 0.7471, 0.1759, 0.6862], ["O", 0.9526, 0.8185, 0.7624], ["O", 0.0145, 0.1942, 0.941], ["Hf", 0.9693, 0.9488, 0.8114], ["O", 0.2111, 0.4083, 0.5955], ["O", 0.6632, 0.2317, 0.8149], ["O", 0.5975, 0.0244, 0.7709], ["O", 0.122, 0.1232, 0.4929], ["O", 0.3781, 0.5099, 0.7408], ["O", 0.0676, 0.4705, 0.7703], ["O", 0.3967, 0.7498, 0.7847], ["O", 0.4505, 0.2598, 0.5794], ["Hf", 0.4773, 0.0768, 0.5965], ["O", 0.4705, 0.583, 0.6643], ["O", 0.6965, 0.5297, 0.9601], ["O", 0.9284, 0.0222, 0.5295], ["O", 0.8748, 0.0032, 0.6215], ["O", 0.9805, 0.7996, 0.9574], ["Hf", 0.8995, 0.8322, 0.5902], ["O", 0.4888, 0.3156, 0.9465], ["O", 0.6544, 0.1381, 0.5838], ["Hf", 0.6216, 0.028, 0.6989], ["O", 0.3247, 0.859, 0.875], ["O", 0.1849, 0.4675, 0.692], ["O", 0.2403, 0.1951, 0.6126], ["O", 0.5735, 0.9431, 0.6362], ["O", 0.9412, 0.8648, 0.8767], ["Hf", 0.8068, 0.7768, 0.7196], ["Hf", 0.2936, 0.7942, 0.5896], ["Hf", 0.058, 0.6641, 0.776], ["O", 0.5845, 0.3478, 0.6498], ["O", 0.1999, 0.7143, 0.7336], ["O", 0.577, 0.9134, 0.8553], ["O", 0.804, 0.4216, 0.7877], ["Hf", 0.177, 0.1052, 0.7444], ["Hf", 0.9133, 0.4211, 0.7351], ["O", 0.4284, 0.5067, 0.8814], ["Be", 0.734, 0.3064, 0.6599], ["O", 0.8025, 0.9595, 0.7094], ["O", 0.0036, 0.1905, 0.6149], ["Be", 0.6853, 0.0923, 0.8071], ["O", 0.1631, 0.2403, 0.7984], ["O", 0.8725, 0.3703, 0.9813], ["Hf", 0.7445, 0.5876, 0.8172], ["O", 0.3086, 0.976, 0.6], ["Hf", 0.0139, 0.9941, 0.928], ["O", 0.7694, 0.7755, 0.522], ["O", 0.1463, 0.7007, 0.8894], ["Hf", 0.0829, 0.532, 0.5776], ["O", 0.6926, 0.6453, 0.6848], ["Hf", 0.1321, 0.3185, 0.6509], ["O", 0.6012, 0.5455, 0.7705], ["O", 0.54, 0.4771, 0.5277], ["Hf", 0.5937, 0.5837, 0.9079], ["Hf", 0.6198, 0.3383, 0.576], ["O", 0.1279, 0.6158, 0.4951], ["Hf", 0.0621, 0.2497, 0.8647], ["O", 0.2325, 0.3307, 0.8847], ["Hf", 0.8328, 0.5803, 0.6363], ["O", 0.6244, 0.13, 0.4796], ["O", 0.5091, 0.7154, 0.9467], ["Hf", 0.4485, 0.9479, 0.906], ["O", 0.9895, 0.2717, 0.7033], ["O", 0.4167, 0.118, 0.8891], ["O", 0.9339, 0.65, 0.5798], ["Be", 0.5167, 0.2595, 0.6846], ["O", 0.9974, 0.4452, 0.5236], ["O", 0.8992, 0.7591, 0.6564], ["Hf", 0.5577, 0.8385, 0.7899], ["Hf", 0.2905, 0.6218, 0.6829], ["O", 0.0582, 0.0633, 0.8634], ["Be", 0.7689, 0.3309, 0.8323], ["O", 0.0878, 0.8692, 0.5891], ["O", 0.6935, 0.4618, 0.8642], ["O", 0.5692, 0.6695, 0.842], ["O", 0.0371, 0.4951, 0.9013], ["O", 0.7903, 0.3084, 0.61], ["Hf", 0.63, 0.658, 0.5539], ["O", 0.5919, 0.8387, 0.7165], ["O", 0.7616, 0.7056, 0.8926], ["Hf", 0.4354, 0.5636, 0.8087], ["O", 0.696, 0.5187, 0.592], ["Hf", 0.9181, 0.0944, 0.6876], ["O", 0.8295, 0.0022, 0.9423], ["O", 0.9318, 0.6349, 0.8305], ["O", 0.7937, 0.0054, 0.829], ["O", 0.2845, 0.4963, 0.9554], ["O", 0.9955, 0.0673, 0.7583], ["Hf", 0.8392, 0.1553, 0.5764], ["Be", 0.2637, 0.8232, 0.7694], ["Hf", 0.9648, 0.6656, 0.8987], ["O", 0.4792, 0.9984, 0.5309], ["O", 0.2456, 0.2528, 0.7105], ["O", 0.2479, 0.5389, 0.8195], ["O", 0.5458, 0.3108, 0.733], ["Be", 0.21, 0.7989, 0.8588], ["O", 0.899, 0.2827, 0.8488], ["Be", 0.2988, 0.2937, 0.5737], ["O", 0.6262, 0.6395, 0.4799], ["Hf", 0.5511, 0.7612, 0.651], ["O", 0.7267, 0.7621, 0.786], ["O", 0.3634, 0.7868, 0.6586], ["Hf", 0.7456, 0.8941, 0.8877], ["Hf", 0.5839, 0.4867, 0.7049], ["O", 0.178, 0.9994, 0.9572], ["O", 0.4398, 0.3483, 0.8136], ["O", 0.9918, 0.4668, 0.6331], ["Hf", 0.1338, 0.0446, 0.6104], ["O", 0.2838, 0.7782, 0.5214], ["O", 0.2043, 0.6464, 0.6161], ["Hf", 0.2176, 0.5238, 0.8925], ["O", 0.4791, 0.728, 0.5812], ["O", 0.3813, 0.8903, 0.9789], ["Be", 0.553, 0.2918, 0.7866], ["O", 0.1434, 0.8167, 0.8117], ["O", 0.7642, 0.2791, 0.5224], ["Hf", 0.4121, 0.2983, 0.883], ["O", 0.7738, 0.432, 0.6868], ["O", 0.2746, 0.9652, 0.7585], ["O", 0.1063, 0.0434, 0.6783], ["O", 0.4851, 0.1315, 0.6706], ["O", 0.625, 0.9401, 0.9401], ["O", 0.2769, 0.2922, 0.5202], ["O", 0.7133, 0.7489, 0.6062], ["Hf", 0.2338, 0.3951, 0.7591], ["O", 0.1176, 0.6292, 0.9908], ["O", 0.6356, 0.1452, 0.9796], ["O", 0.9117, 0.6087, 0.73]]}, "definitions": "The barrier for holes is the channel's valence edge less the insulator's, and that for electrons is the insulator's conduction edge less the channel's. By our own rule, the glass's valence edge passes over one filled level for every 20 anions, which in oxides usually puts it 0.2 to 0.7 eV under the highest, and with nitrogen can put it further. Its conduction edge passes over up to as many empty levels that are spread over fewer than ten atoms.", "run_times": ["r²SCAN and HSE06 on the channel's crystal in our DFT code (8 atoms): 26 s on 16 vCPUs (Intel Xeon).", "melt, quench and vibrations of the glass with PET-MAD, 6 runs (98 atoms): 2,570 to 3,251 s each on 4 vCPUs (AMD EPYC).", "r²SCAN relaxation of the glass in our DFT code, 6 runs (98 atoms): 114 to 414 s each on 16 vCPUs (AMD EPYC, Intel Xeon).", "levels of the glass in our DFT code, once with HSE06 and twice with dielectric-dependent PBE0, 6 runs (98 atoms): 385 to 1,327 s each on 16 vCPUs (AMD EPYC, Intel Xeon).", "melt and quench of the insulator on the channel with PET-MAD, 10 runs (216 atoms): 940 to 1,894 s each on 16 vCPUs (AMD EPYC).", "r²SCAN relaxation of the stack in our DFT code, 10 runs (216 atoms): 102 to 387 s each on 16 vCPUs (AMD EPYC, Intel Xeon)."]}